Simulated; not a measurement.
{"formula": "AgSbSiO5", "space_group": "Pnna", "property": "orbital make-up of the electronic states", "method": {"name": "r²SCAN, with Löwdin's projections of the states", "program": "our DFT code", "known_error": "In our tests on 61 crystals, our DFT code and VASP agreed within 0.05 eV on a centre and 1 point on a share nine times in ten, but another choice of orbitals often changes a share by 10 to 60% of itself, and typically moves a centre by 0.1 eV, or by 0.3 for an early metal's d and 0.7 for a metal's p."}, "notes": ["Our DFT code projects the states on free atoms' orbitals, made orthogonal by Löwdin's method, and our own script averages over energy, so counts and shares are approximate.", "A shell's centre is the mean energy of the middle 80% of its filled states, over all its element's atoms, and its marks are the means around their 10% and 90% points. Its count includes its share of the bonds, so a formally empty shell has one too.", "What a shell has below the lowest energy that is counted, as in the 2s bands of N, O and F, is left out, so its count can be short.", "Energies are from the valence-band top, and states are counted down to −12 eV, or −17 for Sb 5s. A shell may have gaps between its marks, so its centre is a mean and needn't be a level. Weight in a distant band can pull a mark far out, and the centre too.", "The shares of the highest filled and the lowest empty state are means over any states that are degenerate with them. Those within 0.3 eV can differ, since a flatter band nearby can outweigh that state.", "These states are calculated without spin–orbit coupling, which would split Sb 5p.", "The remaining notes are on the crystal's structure and ground state.", "r²SCAN puts Cu's and Ag's filled d levels too high, so such a compound's gap is typically 0.8 to 1.5 eV too narrow, and can close."], "caution": "Some of these results are doubtful; see the notes after them.", "values": {"filled_shells": {"Ag 4d": {"electrons_per_atom": 9.9, "centre_eV": -1.06, "lower_mark_eV": -2.3, "upper_mark_eV": -0.3}, "Sb 5s": {"electrons_per_atom": 0.7, "centre_eV": -9.07, "lower_mark_eV": -9.8, "upper_mark_eV": -5.8}, "Sb 5p": {"electrons_per_atom": 1.1, "centre_eV": -5.63, "lower_mark_eV": -7.5, "upper_mark_eV": -3.1}, "Si 3p": {"electrons_per_atom": 0.9, "centre_eV": -4.76, "lower_mark_eV": -7.1, "upper_mark_eV": -2.5}, "O 2p": {"electrons_per_atom": 5.1, "centre_eV": -3.13, "lower_mark_eV": -6.7, "upper_mark_eV": -1.0}}, "shares_within_0.3_eV_of_the_valence_band_top_percent": {"Ag 4d": 63, "O 2p": 33, "the rest": 3}, "shares_within_0.3_eV_of_the_conduction_band_bottom_percent": {"Sb 5s": 16, "O 2p": 9, "Ag 4d": 1, "the rest": 73}, "shares_of_the_highest_filled_state_percent": {"Ag 4d": 61, "O 2p": 35, "Si 3p": 1, "the rest": 3}, "shares_of_the_lowest_empty_state_percent": {"Sb 5s": 16, "O 2p": 6, "Ag 4d": 1, "the rest": 76}}, "structure": {"cell": {"a": 12.755, "b": 10.761, "c": 6.276}, "sites": [["Ag", "8e", 0.1345, 0.093, 0.4646], ["Sb", "4a", 0, 0, 0], ["Sb", "4d", 0.8674, 0.25, 0.25], ["Si", "4c", 0.25, 0, 0.9228], ["Si", "4d", 0.4383, 0.25, 0.25], ["O", "8e", 0.0171, 0.1327, 0.7867], ["O", "8e", 0.0228, 0.6201, 0.7319], ["O", "8e", 0.1411, 0.7257, 0.0542], ["O", "8e", 0.1495, 0.0099, 0.0807], ["O", "8e", 0.2435, 0.62, 0.7364]], "relaxed_in": "r²SCAN", "starting_structure": "a calculated one from the Open Quantum Materials Database"}, "ground_state": {"method": "r²SCAN", "program": "our DFT code", "energy_above_hull_meV_per_atom": 30, "magnetic_order": "none"}, "notes_on_the_results": {"notes": ["The rest of the states lies in shells that aren't named, such as most elements' outer s, or in no orbital, as between the atoms. At the conduction-band bottom it is so large that the named shells are a poor description. Most metals' empty p shells aren't projected on, so their neighbours' counts and shares take in part of that weight."]}, "run_times": {"this_property": ["Our DFT code, r²SCAN single point with density of states (64 atoms, 36 k-points, 270-point k-mesh for the density of states): 3.4 min on 16 vCPUs (AMD EPYC)."]}}